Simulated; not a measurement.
{"formula": "Bi2Mo2O9", "space_group": "P2_1/c", "property": "relaxed structure and ground state", "method": {"name": "r²SCAN+D4", "program": "dft", "in_general": "The crystal is relaxed with density functional theory in a plane-wave PAW code, using r²SCAN+D4, with spin. That is r²SCAN, a meta-GGA functional, with the D4 correction for dispersion forces. DFT starts from a learned potential's guess (PET-MAD or PET-OMat) where that lies near the starting structure, and from the starting structure too where the guess goes far. A few collinear magnetic orders are tried wherever a moment survives, and the relaxation keeps the starting symmetry unless such an order lowers it. All this is at 0 K, for perfectly ordered crystals, without zero-point energy, spin–orbit coupling or a Hubbard U. D4 adds an attraction between pairs of atoms, whose strength goes by their elements, their numbers of neighbours and their estimated charges, and a term for triples. For many elements the pairs' strength can change abruptly with the number of neighbours, which put steps of up to 40 meV per atom in the energies of their measured crystals as we scaled the cells. Such steps turned up with Be, Na, Mg, K, Ca, Cr, Mn, Fe, Co, Ni, Rb, Sr, Tc, Ru, Pd, In, Sn, Cs, Ba, Eu, Re, Os, Tl and Pb, though seldom with some of them. Smaller ones, of up to about 7 meV per atom, also turned up with some of the other elements, most often Mo and W.", "caveats": ["Spin–orbit coupling, which is left out, may narrow this gap. In our tests on 266 insulators with bismuth, pooled over methods from PBE and r²SCAN to hybrids and G₀W₀, it took 0.45 eV off the gap in the median, and up to 1.7."]}, "values": {"volume_Å3_per_atom": 14.78, "density_g_per_cm3": 6.51, "formation_energy_eV_per_atom": -1.894, "band_gap_eV": 3.01, "least_direct_gap_eV": 3.04, "magnetic_order": "none"}, "structure": {"cell": {"a": 11.85, "b": 10.831, "c": 16.798, "beta": 134.5}, "sites": [["Bi", "4e", 0.0023, 0.1233, 0.2435], ["Bi", "4e", 0.3381, 0.6248, 0.2506], ["Bi", "4e", 0.3457, 0.6216, 0.6032], ["Bi", "4e", 0.3575, 0.119, 0.6007], ["Mo", "4e", 0.0042, 0.6256, 0.9213], ["Mo", "4e", 0.0059, 0.6275, 0.5879], ["Mo", "4e", 0.3261, 0.6215, 0.9157], ["Mo", "4e", 0.3361, 0.1312, 0.9187], ["O", "4e", 0.0816, 0.2421, 0.6795], ["O", "4e", 0.0832, 0.5075, 0.8999], ["O", "4e", 0.0939, 0.0071, 0.9073], ["O", "4e", 0.0973, 0.7418, 0.6944], ["O", "4e", 0.1374, 0.2055, 0.0373], ["O", "4e", 0.149, 0.0539, 0.5984], ["O", "4e", 0.1564, 0.5635, 0.6009], ["O", "4e", 0.1693, 0.6882, 0.0579], ["O", "4e", 0.2051, 0.5113, 0.8075], ["O", "4e", 0.216, 0.2527, 0.8981], ["O", "4e", 0.2176, 0.7429, 0.9081], ["O", "4e", 0.223, 0.011, 0.8196], ["O", "4e", 0.4294, 0.5451, 0.0431], ["O", "4e", 0.4435, 0.0674, 0.0546], ["O", "4e", 0.4506, 0.6897, 0.9029], ["O", "4e", 0.458, 0.187, 0.9031], ["O", "4e", 0.4684, 0.7357, 0.7519], ["O", "4e", 0.4742, 0.0056, 0.748]], "relaxed_in": "r²SCAN+D4", "starting_structure": "a measured one from the Crystallography Open Database", "before_relaxation": {"space_group": "P2_1/c", "cell": {"a": 11.899, "b": 10.813, "c": 16.86, "beta": 134.76}, "sites": [["Bi", "4e", 0.0027, 0.1232, 0.2441], ["Bi", "4e", 0.3408, 0.6228, 0.253], ["Bi", "4e", 0.345, 0.6229, 0.6033], ["Bi", "4e", 0.3566, 0.1209, 0.6002], ["Mo", "4e", 0.0053, 0.625, 0.9216], ["Mo", "4e", 0.0079, 0.6272, 0.5893], ["Mo", "4e", 0.3301, 0.623, 0.9173], ["Mo", "4e", 0.3365, 0.1321, 0.9209], ["O", "4e", 0.075, 0.241, 0.674], ["O", "4e", 0.079, 0.505, 0.899], ["O", "4e", 0.091, 0.006, 0.907], ["O", "4e", 0.098, 0.74, 0.694], ["O", "4e", 0.137, 0.2, 0.038], ["O", "4e", 0.143, 0.056, 0.595], ["O", "4e", 0.158, 0.563, 0.605], ["O", "4e", 0.168, 0.687, 0.056], ["O", "4e", 0.211, 0.512, 0.808], ["O", "4e", 0.214, 0.249, 0.899], ["O", "4e", 0.22, 0.743, 0.909], ["O", "4e", 0.227, 0.011, 0.823], ["O", "4e", 0.432, 0.546, 0.044], ["O", "4e", 0.436, 0.066, 0.053], ["O", "4e", 0.449, 0.692, 0.903], ["O", "4e", 0.453, 0.187, 0.903], ["O", "4e", 0.467, 0.739, 0.752], ["O", "4e", 0.472, 0.007, 0.745]]}}, "measured": ["The calculation began from the structure of COD 1529758 (Chen and Sleight, Journal of Solid State Chemistry, 1986)."], "notes_on_the_results": {"notes": ["Relaxed Bi₂Mo₂O₉: space group P2_1/c, 104 atoms in the primitive cell, 14.78 Å³ per atom, 6.51 g/cm³", "Neighbours: Bi1 has 8 O at 2.33 to 2.53 Å [BiO₈ square antiprism]. Bi2 and Bi3 have 8 O at 2.15 to 2.87 Å. Bi4 has 8 O at 2.18 to 2.91 Å. Mo1, Mo2, Mo3 and Mo4 have 4 O at 1.74 to 1.81 Å [MoO₄ tetrahedron, angles 105 to 117°]. O1, O7, O9, O13 and O16 have 1 Mo at 1.75 to 1.78 Å and 1 Bi at 2.30 to 2.50 Å (Mo–O–Bi 133 to 143°). O2, O3, O10, O11, O14 and O15 have 1 Mo at 1.77 to 1.80 Å and 2 Bi (1 at 2.38 to 2.51 and 1 at 2.74 to 2.91 Å). O4, O6, O8 and O12 have 1 Mo at 1.77 to 1.81 Å and 2 Bi at 2.42 to 2.75 Å. O5 has 1 Mo at 1.74 Å and 1 Bi at 2.77 Å (Mo–O–Bi 131°). O17 and O18 have 3 Bi at 2.15 to 2.21 Å. The shortest Bi–Bi distance is 3.55 Å, Bi–Mo 3.79 Å and Mo–Mo 3.84 Å.", "Formation energy: −1.894 eV per atom, from rhombohedral Bi (space group R-3m), bcc Mo (space group Im-3m) and O₂ molecules.", "Magnetism: no moments survive from a start with parallel spins.", "Band gap (r²SCAN+D4): 3.01 eV, indirect, from the zone-boundary point k = (0, 0, 0.5) to a point near k = (0.16, 0, 0.02). At their nearest, the two edges' k-points lie 0.19 Å⁻¹ apart. The least direct gap is 3.04 eV, at a point near k = (0.13, 0.02, 0.18). Spin–orbit coupling, which is left out, may narrow this gap. In our tests on 266 insulators with bismuth, pooled over methods from PBE and r²SCAN to hybrids and G₀W₀, it took 0.45 eV off the gap in the median, and up to 1.7. Here k is in the reciprocal axes of the conventional cell."]}, "run_times": {"this_calculation": ["The learned potential PET-MAD, first guess at the structure, which DFT may not use (104 atoms): 50 s on 4 vCPUs (AMD EPYC).", "r²SCAN+D4 single point, 2 runs (104 atoms): 42 s (8 k-points, spin-polarised) and 54 s (36 k-points) on 16 vCPUs (AMD EPYC).", "r²SCAN+D4 relaxation (104 atoms, 8 k-points, 12 steps): 93 s on 16 vCPUs (AMD EPYC).", "r²SCAN+D4 single point with band energies, 6 runs (104 atoms, 8 k-points): from 43 s (bands at 10 k-points) to 2.2 min (bands at 45 k-points) on 16 vCPUs, summing to 8.3 min.", "Together these used 3.1 vCPU-hours."]}}